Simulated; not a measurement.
{"reaction": "CuCl → Cu + Cl", "what": "Loss of Cl from copper monochloride as a radical, in the gas", "about": "Each species is calculated as one uncharged molecule in vacuum, in its lowest form found, whatever its form in a real solid, liquid or vapour. Molecules are chosen to fill series, and some have never been made.", "series": ["Loss of Cl from MCl as a radical, in the gas", "Loss of X from CuX as a radical, in the gas"], "method": {"program": "The DFT code, in Gaussian basis sets, with all electrons and scalar relativity (X2C).", "structures": "Shapes, conformers and spins were searched with the learned potential OrbMol-v2. The lowest few of each spin were then relaxed in PBE0-D3(BJ), which also gave the harmonic vibrations. That used x2c-TZVPPall on C and H, and the energies' basis on other atoms.", "energies": "Single points on those structures, each with a search for lower electronic states, in x2c-TZVPPall (quadruple zeta from K on) with added diffuse functions, and with no counterpoise correction. Open shells are unrestricted, and so is a singlet where that lowers it. Each species has the spin that is lowest in ωB97M-V, which is the main method. ωB97M(2) is a double hybrid. Its second-order term can fail badly for a partly filled d shell, above all in the first row.", "CCSD(T)": "On restricted Hartree–Fock orbitals, in x2c-TZVPPall, plus MP2's change on going to x2c-QZVPPall with added diffuse functions. Hf to Hg instead have cc-pwCVTZ-PP and cc-pwCVQZ-PP, with core potentials. The valence is correlated, with any shells just under it, and the rest is frozen. It isn't extrapolated to a complete basis. Where CCSD(T)'s reference wasn't Hartree–Fock's lowest determinant, both runs of MP2 kept that reference, by maximum overlap. ", "thermal_terms": "An ideal gas at 1 bar, of rigid rotors with PBE0-D3(BJ)'s unscaled harmonic vibrations. The entropy of modes under about 100 cm⁻¹ is damped by Grimme's formula. Only one conformer counts, so entropies and free energies of floppy molecules are rough. All the methods share these terms, and the spin–orbit shift.", "charges_and_bond_orders": "Intrinsic charges and spin populations come from the DFT code's own form of intrinsic atomic orbitals, and bond orders are Wiberg–Mayer indices in similar orbitals.", "spin_orbit_coupling": "Only degenerate radicals' first-order lowering is counted, from their PBE0 orbitals, or for a free atom from the DFT code's built-in PBE atom."}, "check_against_measurements": "On 30 measured transition metals' bond enthalpies (nearly all to F, Cl or methyl, and none of them to Zr or Hf), ωB97M-V is off by a mean of 18 kJ/mol (4.8%), and passes the marks that were set beforehand. Its changes between like molecules are 23% off, and 47 of the 49 clear ones have the right sign. The other methods' mean errors are PBE0-D3(BJ) 3.7%, r²SCAN-D4 6.2%, ωB97M(2) 5.3%, CCSD(T) 3.8% on 25. CCSD(T)'s leaves out 1 case with a free Cu atom or opposed spins, withheld by a rule made after this check showed that such values can be far off.", "check_of_the_search": "Of 139 random reactions that were searched again, with 2.5 times the effort and other random starts, 0 of 263 species and 2 of 32 saddles came out over 4 kJ/mol lower. The largest fall in a barrier was 41 kJ/mol (13%). The reaction enthalpies moved by a mean of 0.1 kJ/mol (0.04%). That leaves out 1 whose repeat hadn't ended.", "doubts": ["Some of these results are doubtful; see the notes after them."], "products_less_reactants": {"enthalpy_at_298_K_kJ_per_mol": {"ωB97M-V": 374.9, "PBE0-D3(BJ)": 357.9, "r²SCAN-D4": 372.9, "ωB97M(2)": 366.8, "CCSD(T)": 363.9}, "agreement": "The 5 values agree on its sign. They span 17 kJ/mol, or 5% of ωB97M-V's.", "its_parts_kJ_per_mol": {"ωB97M-V electronic energy": 378.0, "spin–orbit shift": -3.7, "PBE0-D3(BJ) zero-point energy": -2.5, "heating to 298 K": 3.0}, "PBE0-D3(BJ)_entropy_at_298_K_J_per_mol_K": 94, "ωB97M-V_Gibbs_energy_at_1_bar_kJ_per_mol": {"298 K": 347, "500 K": 327, "700 K": 307}, "D3(BJ)_dispersion's_part_of_PBE0's_value_kJ_per_mol": 2.5}, "the_broken_bond_in_PBE0-D3(BJ)": {"ligand": "Cl", "distances_Å": {"Cu–Cl": 2.05}, "bond_order": 0.71, "relaxed_force_constant_N_per_m": 229, "ligand's_intrinsic_charge_e": -0.6, "ligand's_Bader_charge_e": -0.56, "electronic_energy_to_part_the_unrelaxed_fragments_kJ_per_mol": 360, "their_relaxation_afterwards_kJ_per_mol": {"the rest": 0, "the ligand": 0}}, "ceilings_on_the_rate": {"method": "A rough ceiling, as no path was searched: the equilibrium constant, times the rate at which the two products would rejoin if every collision of hard spheres 5 Å across did so, and at most kT/h. A barrier to rejoining, a change of spin or the need to line up makes the real rate lower, perhaps by powers of ten. It's the forward rate alone, in the high-pressure limit, so a small molecule at a reactor's pressure can be far slower, and a surface far faster. The rates aren't checked against measurements, and an error of 10 kJ/mol changes one 8-fold at 300 °C. The methods share their entropies, whose error can be tenfold too, and isn't in the spread.", "200 °C": {"log10_of_the_rate_per_s": {"ωB97M-V": -26.5, "PBE0-D3(BJ)": -24.6, "r²SCAN-D4": -26.3, "ωB97M(2)": -25.6, "CCSD(T)": -25.3}, "spread_across_methods_in_powers_of_ten": 1.9, "in_ωB97M-V": {"set_by": "the products' parting", "ΔH_kJ_per_mol": 376, "log10_of_the_prefactor_of_exp(−ΔH/RT)_per_s": 15.0}}, "300 °C": {"log10_of_the_rate_per_s": {"ωB97M-V": -19.3, "PBE0-D3(BJ)": -17.8, "r²SCAN-D4": -19.1, "ωB97M(2)": -18.6, "CCSD(T)": -18.3}, "spread_across_methods_in_powers_of_ten": 1.5, "in_ωB97M-V": {"set_by": "the products' parting", "ΔH_kJ_per_mol": 377, "log10_of_the_prefactor_of_exp(−ΔH/RT)_per_s": 15.0}}, "400 °C": {"log10_of_the_rate_per_s": {"ωB97M-V": -14.2, "PBE0-D3(BJ)": -12.9, "r²SCAN-D4": -14.1, "ωB97M(2)": -13.6, "CCSD(T)": -13.4}, "spread_across_methods_in_powers_of_ten": 1.3, "in_ωB97M-V": {"set_by": "the products' parting", "ΔH_kJ_per_mol": 377, "log10_of_the_prefactor_of_exp(−ΔH/RT)_per_s": 15.1}}}, "species": [{"species": "CuCl", "name": "copper monochloride", "formula": "ClCu", "spin": "singlet", "spins_tried": ["singlet", "triplet"], "starts_relaxed": {"by the learned potential": 14, "by DFT, until clearly higher": 2}, "in_PBE0-D3(BJ)": {"bonds_to_the_centre": [{"ligand": "Cl", "count": 1, "distances_Å": {"Cu–Cl": 2.05}, "bond_order": 0.71, "relaxed_force_constant_N_per_m": 229, "ligand's_intrinsic_charge_e": -0.6}], "centre's_charge_e": {"intrinsic": 0.6, "Bader": 0.56}, "dipole_moment_D": 4.89, "highest_filled_level_eV": -7.52, "orbital_gap_eV": 4.52, "zero_point_energy_kJ_per_mol": 2.5, "entropy_at_298_K_J_per_mol_K": 237, "strongest_harmonic_infrared_bands_[cm⁻¹,km/mol]": [[414, 19]], "atoms_Å": "Cu 0.000 0.000 0.000; Cl -1.298 -1.571 -0.228"}}, {"species": "Cu", "name": "copper atom", "formula": "Cu", "spin": "doublet", "⟨S²⟩_in_ωB97M-V": 0.75, "in_PBE0-D3(BJ)": {"centre's_intrinsic_spin_population": 1.0, "dipole_moment_D": 0.0, "highest_filled_level_eV": -5.53, "orbital_gap_eV": 2.73, "zero_point_energy_kJ_per_mol": 0.0, "entropy_at_298_K_J_per_mol_K": 166, "atoms_Å": "Cu 0.000 0.000 0.000"}}, {"species": "Cl", "name": "chlorine atom", "formula": "Cl", "smiles": "[Cl]", "spin": "doublet", "⟨S²⟩_in_ωB97M-V": 0.752}], "notes_on_the_results": {"doubts": ["The DFT code warned of Cu in CCSD(T) (reference not lowest), so that method's value is less sure."]}, "run_times": ["search over shapes, conformers and spins, with the learned potential OrbMol-v2 (2 atoms): 16 s on 4 vCPUs (AMD EPYC).", "PBE0-D3(BJ) relaxations and vibrations, in the DFT code, 3 runs (1 to 2 atoms): 5 to 40 s each on 4 vCPUs (AMD EPYC, Intel Xeon).", "single points in four functionals, with PBE0's charges and bond orders, in the DFT code, 3 runs (1 to 2 atoms): 7 to 79 s each on 4 vCPUs (AMD EPYC, Intel Xeon).", "CCSD(T) in a triple-zeta basis, and MP2 in a quadruple-zeta one, in the DFT code, 4 runs (1 to 2 atoms): 4 to 10 s each on 4 vCPUs (AMD EPYC).", "PBE0-D3(BJ) single points of the two unrelaxed fragments, in the DFT code (1 atoms): 5 s on 4 vCPUs (AMD EPYC)."]}